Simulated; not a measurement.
{"formula": "Ti3Co2Ir", "space_group": "P4/mmm", "property": "orbital make-up of the electronic states", "method": {"name": "r²SCAN, with Löwdin's projections of the states", "program": "our DFT code", "known_error": "In our tests on 61 crystals, our DFT code and VASP agreed within 0.05 eV on a centre and 1 point on a share nine times in ten, but another choice of orbitals often changes a share by 10 to 60% of itself, and typically moves a centre by 0.1 eV, or by 0.3 for an early metal's d and 0.7 for a metal's p."}, "notes": ["Our DFT code projects the states on free atoms' orbitals, made orthogonal by Löwdin's method, and our own script averages over energy, so counts and shares are approximate.", "A shell's centre is the mean energy of the middle 80% of its filled states, over all its element's atoms, and its marks are the means around their 10% and 90% points. Its count includes its share of the bonds, so a formally empty shell has one too.", "Energies are from the Fermi level, and states are counted down to −12 eV, or −17 for Ti 3d. A shell may have gaps between its marks, so its centre is a mean and needn't be a level. Weight in a distant band can pull a mark far out, and the centre too.", "Densities of states are of both spins, and are converged to about 5%, except beside narrow peaks and in dips. Those at the Fermi level are averaged over about 0.1 eV, so beside a steep edge they take in its tail.", "The rest of the states lies in shells that aren't named, such as most elements' outer s, or in no orbital, as between the atoms. Most metals' empty p shells aren't projected on, so their neighbours' counts and shares take in part of that weight.", "These states are calculated without spin–orbit coupling, which would split Ir 5d.", "The remaining notes are on the crystal's structure and ground state.", "r²SCAN puts the magnetic metals Cr, Fe and Co too low in energy beside many of their compounds, so one that has been made can seem unstable, most of all where that element is among its competing phases.", "r²SCAN can give a metal moments that are too large, or that the real one lacks, and can choose the wrong order."], "caution": "The crystal's structure or ground state is in some doubt; see the notes after the results.", "values": {"filled_shells": {"Ti 3d": {"electrons_per_atom": 2.9, "centre_eV": -2.58, "lower_mark_eV": -4.9, "upper_mark_eV": -0.5}, "Co 3d": {"electrons_per_atom": 7.7, "centre_eV": -2.77, "lower_mark_eV": -4.2, "upper_mark_eV": -1.6}, "Ir 5d": {"electrons_per_atom": 8.0, "centre_eV": -4.08, "lower_mark_eV": -5.6, "upper_mark_eV": -2.3}}, "states_at_the_fermi_level_per_eV_per_atom": 0.65, "mean_states_per_eV_per_atom_in_ranges_from_the_fermi_level": {"−1.5 to 0 eV": 0.5, "−0.3 to 0 eV": 0.48, "0 to 0.3 eV": 0.86, "0 to 1.5 eV": 1.49}, "shares_at_the_fermi_level_percent": {"Ti 3d": 72, "Co 3d": 12, "Ir 5d": 5, "the rest": 11}, "states_at_the_fermi_level_per_eV_per_atom_of_its_element": {"Ti 3d": 0.93, "Co 3d": 0.22, "Ir 5d": 0.2}}, "structure": {"cell": {"a": 3.017, "c": 9.143}, "sites": [["Ti", "1a", 0, 0, 0], ["Ti", "2g", 0, 0, 0.3223], ["Co", "2h", 0.5, 0.5, 0.165], ["Ir", "1d", 0.5, 0.5, 0.5]], "relaxed_in": "r²SCAN", "starting_structure": "a calculated one from the Alexandria database"}, "ground_state": {"method": "r²SCAN", "program": "our DFT code", "energy_above_hull_meV_per_atom": 24, "magnetic_order": "ferromagnetic", "kind_of_order_is_decided_in_this_method": false}, "notes_on_the_results": {"notes": ["Within 1.5 eV of the Fermi level the density of states, per eV and atom and averaged over about 0.1 eV, is highest (2.53) at +1.20 eV. Within 1.5 eV of the Fermi level it is lowest (0.36) at −0.85 eV.", "The remaining notes are on the crystal's structure and ground state.", "The magnetic order is undecided, since the lowest states are too close to rank with confidence."]}, "run_times": {"this_property": ["Our DFT code, r²SCAN single point with density of states (6 atoms, 576 k-points, 3,388-point k-mesh for the density of states, spin-polarised): 25 s on 16 vCPUs (AMD EPYC)."]}}